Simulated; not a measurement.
{"reaction": "[VO₂(OH)₂]⁻ + Cl⁻ + H⁺ ⇌ [VO₂Cl(OH)]⁻ + H₂O", "what": "Exchange of hydroxide, oxide or water for Cl⁻, and a proton, to give V(V) with 1 × chloride, at a net charge of −1", "ligand": {"name": "chloride", "as_a_neutral_molecule": "HCl", "SMILES_without_its_movable_protons,_and_with_its_donors_numbered": "[Cl-:1]"}, "about": "An equilibrium in water at 25 °C and infinite dilution, of the sort that decides what wet etches, cleans and polishes dissolve and keep in solution. A complex here has one central atom, and is given in its lowest form found, with whatever number of bound waters that has. Ions and ligands are crossed to fill series, so many of these species would really precipitate, polymerise or react further, or form too slowly to be seen, and none of that is considered.", "series": ["Exchange of hydroxide, oxide or water for Cl⁻, and a proton, to give M(V) with 1 × chloride, at a net charge of −1", "Exchange of hydroxide, oxide or water for L, with a charge of −1, and a proton, to give V(V) with 1 × L, at a net charge of −1", "Exchange of hydroxide, oxide or water for Cl⁻, and a proton, to give V(V) with n × chloride, at a net charge of −1", "Exchange of hydroxide, oxide or water for Cl⁻, and a proton, to give V(V) with 1 × chloride, at a net charge of q"], "method": {"solvent": "There are two models of the water, both inside a continuum. The fuller one gives each solute 12 explicit outer waters, beyond any that are bound to its centre. The other has no outer waters. The continuum has no hydrogen bonds, and hydrates small or highly charged ions too weakly, so without outer waters a reaction that neutralises charge is often too favourable by many powers of ten.", "structures": "The learned potential OrbMol-v2, with a cheap continuum and corrections from DFT, searched the number of bound waters, the donors, the protons' places, the shape and the conformation. The lowest forms were then relaxed in B3LYP-D4 by PySCF, in C-PCM water with SMD's radii, with def2-SVP on H to F, def2-TZVP on heavier atoms (less the main groups' f functions), and diffuse functions on N, chalcogens and halogens. They were ranked by their free energy in ωB97M-V, the main method, less 8 kJ/mol for each bound water, which is our estimate of its gain from outer waters. The lowest was given outer waters, as were any close second and any likely form with one or two more bound waters, which may last only among outer ones. The lowest of those was then taken, by that method and the potential's vibrations, or by DFT's own where those were in doubt. It's used in every method. The model with no outer waters uses the form from which that cluster was begun, which needn't be its own lowest. Except under its clusters, a species is described below as it is with no outer waters.", "outer_waters": "The learned potential searched about 250 arrangements of the outer waters on that form, and B3LYP-D4 relaxed the whole of the likeliest cluster in which the solute keeps its protons and ligands. Its vibrations are from one-sided differences of DFT's forces, less the potential's estimate of their anharmonic error. A solute X has the chemical potential of X(H₂O)₁₂, less that of (H₂O)₁₂ at a twelfth of the liquid's concentration. One minimum so stands for the liquid's many arrangements. Bound waters may come off as it relaxes, which leaves more than 12 outer ones, and those further ones are subtracted at water's own chemical potential. The solute's conformation isn't searched again among the waters, so it may keep an inner hydrogen bond that they would really open. A free ligand, or an ion with only water's ligands, usually has the mean of two or three independent searches. Any CCSD(T) value with outer waters is ωB97M-V's, plus what CCSD(T) changes in the reaction without them, in which each proton is for this counted as H₃O⁺ less H₂O. There is none if a species has another form among the waters.", "free_energies": "All methods share the terms for nuclear motion: a rigid rotor with B3LYP-D4's unscaled harmonic vibrations, from differences of its forces, with Grimme's free-rotor entropy for modes under about 100 cm⁻¹. Small imaginary wavenumbers, which waters' nearly free turns often give, count as real. The terms include the spin's multiplicity and the symmetry number, which for a complex and its clusters is that of its donors on the nearest ideal polyhedron, halved if it's chiral and its ligand isn't. A linear complex has the whole molecule's, if that is larger. Other forms, conformers and orbital degeneracy aren't counted. Solutes are at 1 mol/L, and water is the pure liquid.", "stand_ins": "So it searched again, with a closed-shell element standing in for the centre, for the forms and outer waters of [VO₂(OH)₂]⁻, and for the forms and outer waters of [VO₂Cl(OH)]⁻. DFT relaxed both results with the real element, and the second was taken if it was clearly lower or a new form.", "energies": "Final energies are single points by PySCF, in the def2-TZVPD basis with density fitting, in SMD's continuum of water at 25 °C, with SMD18's radii for Br and I and at least 2 Å for each metal. Elements past Kr have def2's scalar-relativistic core potentials, and there is no other relativity, no spin–orbit coupling and no counterpoise correction. The second continuum is C-PCM, with 1.2 times the van der Waals radii (1.32 Å for H, and at least 2.4 Å for metals) and no surface tensions. The values in a vacuum are on the same structures. There most ions with two or more negative charges don't bind their last electrons, which only the basis holds in. CCSD(T) is a composite estimate of its basis limit in a vacuum, with ωB97M-V's solvation energy added: Hartree–Fock in quadruple zeta, MP2's correlation extrapolated from triple and quadruple zeta (both by PySCF), and Psi4's DLPNO-CCSD(T) less its local MP2 in triple zeta, with its normal cut-offs, but for a tight one on pairs and looser ones on triples. The bases are jun-cc-pV(n+d)Z for H, B to F and Al to Cl, cc-pwCVnZ for the d block, and aug-cc-pwCVnZ less its highest diffuse shell for the heavier p block, with core potentials from Cu on. The d block's outer cores and the heavier p block's d shells are correlated, and other cores are frozen. On 14 small reactions of ours, the local approximation was 0.014 eV (0.6% of their mean size) from canonical CCSD(T) on average, and at most 0.04 eV (3%), and bound every complex a little too weakly. The local approximation can err more for a metal's oxo ions than for other species. On seven such reactions it was within 0.04 eV of canonical CCSD(T) for four, and off by 1.0, 2.2 and 2.3 powers of ten for the rest, the last being for HMnO₄'s pKa with no outer waters, which it puts at −2.0 against the canonical −4.3 (about 50% off).", "water": "With outer waters, a water molecule's chemical potential is the step from (H₂O)₁₂ to (H₂O)₁₃, by the means of about 16 searches of each. Without them, it's that of one molecule in the continuum, at 55.34 mol/L.", "protons": "With outer waters, the proton's chemical potential is calculated, as the step from (H₂O)₁₂ to H⁺(H₂O)₁₂. Without them it isn't calculated: its hydration free energy is −1112.5 kJ/mol, which Tissandier and colleagues derived from measurements (as given by Kelly, Cramer and Truhlar, J. Phys. Chem. B 111, 408).", "properties": "Charges, spins and Wiberg's bond orders are of ωB97M-V's orbitals in SMD, in intrinsic atomic orbitals that are built on the free atoms' Hartree–Fock orbitals. The frontier levels are that calculation's too, where the lowest empty one is often a diffuse state, and the dipole is about the centre of mass.", "tests": "Of 464 species that were searched again with twice the starts, 13 came out over 14 kJ/mol lower with outer waters, which is 2.5 powers of ten in a constant, and 13 as much higher. The largest fall was 25 kJ/mol. Of 925 searches of outer waters on ions that had several, 1 ended over 25 kJ/mol above their middle one, or the lower of two. Such a stray is left out, but wouldn't be noticed in a complex with a ligand, which nearly always has only one. In 189 reactions with no outer waters, ωB97M-V/def2-QZVPPD was 2.9 kJ/mol from the main method on average (4.2% of their free energies' mean size). In 189 reactions with no outer waters, ωB97M-V by Psi4 was 0.9 kJ/mol from the main method on average (1.3% of their free energies' mean size).", "runs": "The runs below include those on rival forms, whose warnings needn't apply to the forms that are used."}, "doubts": ["Some of these results are doubtful; see the notes after them."], "results": [{"model": "with 12 outer waters", "equation": "[VO₂(OH)₂]⁻ + Cl⁻ + H⁺ ⇌ [VO₂Cl(OH)]⁻ + H₂O", "known_error": "We found too few measured constants of this sort to check it. As a rough guide, this is the check of our binding constants. Against 553 binding constants that were measured, or follow from measured constants, ωB97M-V's values with 12 outer waters were 2.5 powers of ten off on average (50% of their mean size), with a mean error of +1.8.", "scatter": "Independent searches of one solute's outer waters scatter by about 6 kJ/mol, which here is a standard deviation of about 1.3 in the value.", "log₁₀ K of exchange": {"ωB97M-V": 0.5, "PBE0-D3(BJ)": -0.6, "r²SCAN-D4": -1.1}}, {"model": "with no outer waters", "equation": "[VO₂(OH)₂]⁻ + Cl⁻ + H⁺ ⇌ [VO₂Cl(OH)]⁻ + H₂O", "known_error": "We found too few measured constants of this sort to check it. As a rough guide, this is the check of our binding constants. Against 553 binding constants that were measured, or follow from measured constants, ωB97M-V's values with no outer waters were 9.3 powers of ten off on average (185% of their mean size), with a mean error of +9.3.", "log₁₀ K of exchange": {"ωB97M-V": 6.9, "PBE0-D3(BJ)": 10.1, "r²SCAN-D4": 8.9, "LC-ωPBE-D3(BJ)": 10.2}, "in_another_continuum": {"ωB97M-V in C-PCM": 3.9}}], "free_energy's_parts_kJ_per_mol": {"ωB97M-V energy in a vacuum": -1476.0, "ωB97M-V SMD solvation": 281.4, "the protons' cited hydration": 1112.5, "B3LYP-D4 nuclear motion, with spin and symmetry": 42.5, "total with no outer waters": -39.5, "ωB97M-V change to the model with outer waters": 36.5, "total with 12 outer waters": -3.0}, "second_search": {"about": "The species were searched again, with twice the starts and other random numbers, and their outer waters once more. The record's other values are the first search's.", "equation": "[VO₂(OH)₂]⁻ + Cl⁻ + H⁺ ⇌ [VO₂Cl(OH)]⁻ + H₂O", "ωB97M-V's log₁₀ K of exchange": {"with 12 outer waters": -2.1, "with no outer waters": 6.8}, "ωB97M-V_free_energy_above_the_first_search's_form_with_no_outer_waters_kJ_per_mol": {"[VO₂(OH)₂]⁻": -0.5, "Cl⁻": 0.0, "[VO₂Cl(OH)]⁻": 0.1}}, "species": [{"species": "[VO₂(OH)₂]⁻", "spin": "singlet", "coordination_number": 4, "shape": "tetrahedral", "bonds_to_the_centre": [{"donor": "O", "B3LYP-D4_lengths_Å": [1.628, 1.633], "ωB97M-V_bond_orders": [1.69, 1.68]}, {"donor": "OH", "B3LYP-D4_lengths_Å": [1.829, 1.829], "ωB97M-V_bond_orders": [0.76, 0.76]}], "ωB97M-V_charges_e": {"V": 1.43, "OH, on average": -0.47, "O, on average": -0.75}, "most_positive_proton": {"on": "O", "ωB97M-V_charge_e": 0.404, "B3LYP-D4_bond_length_Å": 0.971}, "ωB97M-V_levels_eV": {"highest filled": -10.254, "lowest empty": 0.835}, "ωB97M-V_dipole_D": 5.62, "ωB97M-V_SMD_solvation_energy_kJ_per_mol": -290.9, "CCSD_T1_diagnostic": 0.0321, "B3LYP-D4_zero_point_energy_kJ_per_mol": 84.0, "symmetry_number": 2, "searched": {"relaxations by the learned potential": 528, "constitutions ranked by DFT": 24, "forms that DFT began to relax": 11}, "its_clusters_with_outer_waters": [{"hydrogen_bonds_given_to_the_outer_waters": 2, "hydrogen_bonds_taken_from_them": 6, "ωB97M-V_charge_on_them_e": -0.19, "B3LYP-D4_bonds_to_the_centre_Å": {"O": [1.629, 1.656], "OH": [1.798, 1.811]}, "ωB97M-V_chemical_potential_less_that_with_no_outer_waters_kJ_per_mol": 3.6}, {"hydrogen_bonds_given_to_the_outer_waters": 2, "hydrogen_bonds_taken_from_them": 6, "ωB97M-V_charge_on_them_e": -0.18, "B3LYP-D4_bonds_to_the_centre_Å": {"O": [1.641, 1.649], "OH": [1.788, 1.813]}, "ωB97M-V_chemical_potential_less_that_with_no_outer_waters_kJ_per_mol": 5.6}, {"hydrogen_bonds_given_to_the_outer_waters": 2, "hydrogen_bonds_taken_from_them": 7, "ωB97M-V_charge_on_them_e": -0.22, "B3LYP-D4_bonds_to_the_centre_Å": {"O": [1.627, 1.655], "OH": [1.791, 1.824]}, "ωB97M-V_chemical_potential_less_that_with_no_outer_waters_kJ_per_mol": 5.6}]}, {"species": "Cl⁻", "spin": "singlet", "ωB97M-V_most_negative_donor's_charge_e": -1.0, "ωB97M-V_levels_eV": {"highest filled": -8.9, "lowest empty": 2.17}, "ωB97M-V_dipole_D": 0.0, "ωB97M-V_SMD_solvation_energy_kJ_per_mol": -269.7, "CCSD_T1_diagnostic": 0.0066, "B3LYP-D4_zero_point_energy_kJ_per_mol": 0.0, "symmetry_number": 1, "its_clusters_with_outer_waters": [{"hydrogen_bonds_given_to_the_outer_waters": 0, "hydrogen_bonds_taken_from_them": 4, "ωB97M-V_charge_on_them_e": -0.25, "ωB97M-V_chemical_potential_less_that_with_no_outer_waters_kJ_per_mol": -32.2}, {"hydrogen_bonds_given_to_the_outer_waters": 0, "hydrogen_bonds_taken_from_them": 4, "ωB97M-V_charge_on_them_e": -0.27, "ωB97M-V_chemical_potential_less_that_with_no_outer_waters_kJ_per_mol": -30.5}, {"hydrogen_bonds_given_to_the_outer_waters": 0, "hydrogen_bonds_taken_from_them": 4, "ωB97M-V_charge_on_them_e": -0.26, "ωB97M-V_chemical_potential_less_that_with_no_outer_waters_kJ_per_mol": -31.9}]}, {"species": "[VO₂Cl(OH)]⁻", "spin": "singlet", "coordination_number": 4, "shape": "tetrahedral", "bonds_to_the_centre": [{"donor": "Cl", "B3LYP-D4_lengths_Å": [2.257], "ωB97M-V_bond_orders": [0.66]}, {"donor": "O", "B3LYP-D4_lengths_Å": [1.619, 1.622], "ωB97M-V_bond_orders": [1.75, 1.74]}, {"donor": "OH", "B3LYP-D4_lengths_Å": [1.808], "ωB97M-V_bond_orders": [0.83]}], "ωB97M-V_charges_e": {"V": 1.32, "Cl": -0.53, "O, on average": -0.69, "OH": -0.42}, "most_positive_proton": {"on": "O", "ωB97M-V_charge_e": 0.412, "B3LYP-D4_bond_length_Å": 0.972}, "ωB97M-V_levels_eV": {"highest filled": -10.34, "lowest empty": 0.336}, "ωB97M-V_dipole_D": 4.02, "ωB97M-V_SMD_solvation_energy_kJ_per_mol": -248.3, "CCSD_T1_diagnostic": 0.0322, "B3LYP-D4_zero_point_energy_kJ_per_mol": 53.8, "symmetry_number": 1, "searched": {"relaxations by the learned potential": 528, "constitutions ranked by DFT": 19, "forms that DFT began to relax": 8}, "B3LYP-D4_harmonic_wavenumbers_cm⁻¹": "161 192 246 254 325 342 406 654 700 948 990 3769", "B3LYP-D4_atoms_Å": "V 0.000 0.000 0.000; Cl 1.790 -1.371 0.110; O -0.774 -0.055 1.420; O 0.513 1.509 -0.300; O -1.069 -0.535 -1.357; H -1.796 -1.146 -1.149", "its_clusters_with_outer_waters": [{"hydrogen_bonds_given_to_the_outer_waters": 1, "hydrogen_bonds_taken_from_them": 6, "ωB97M-V_charge_on_them_e": -0.18, "B3LYP-D4_bonds_to_the_centre_Å": {"Cl": [2.239], "O": [1.613, 1.642], "OH": [1.791]}, "ωB97M-V_chemical_potential_less_that_with_no_outer_waters_kJ_per_mol": 7.9}], "the_first_cluster's_B3LYP-D4_atoms_Å": "V 0.000 0.000 0.000; Cl 0.551 -0.521 2.107; O -1.498 0.597 -0.031; O 1.045 1.131 -0.569; O 0.067 -1.469 -1.021; H -0.815 -1.919 -1.224; O -2.355 -0.736 -3.833; H -2.344 0.166 -3.434; H -1.409 -0.896 -4.040; O 4.636 -0.668 -4.113; H 4.282 0.255 -3.982; H 5.394 -0.587 -4.711; O 4.634 -1.390 -1.383; H 4.767 -1.202 -2.337; H 3.830 -1.963 -1.367; O 3.654 1.770 -3.485; H 3.772 1.654 -2.510; H 2.677 1.794 -3.591; O 2.646 -2.500 -4.368; H 2.760 -3.098 -5.122; H 3.412 -1.872 -4.388; O -2.294 -2.436 -1.695; H -2.419 -1.855 -2.492; H -2.271 -3.341 -2.041; O 0.808 1.675 -3.343; H 0.945 1.583 -2.377; H 0.709 0.736 -3.637; O 0.428 -0.995 -3.806; H 1.183 -1.543 -4.127; H 0.383 -1.177 -2.844; O 3.830 1.186 -0.775; H 2.861 1.139 -0.630; H 4.109 0.247 -0.907; O -1.986 1.788 -2.634; H -1.895 1.473 -1.713; H -1.059 1.863 -2.948; O 2.365 -2.990 -1.597; H 1.563 -2.476 -1.359; H 2.404 -2.947 -2.576; O -0.006 3.766 -0.611; H -0.786 3.645 -1.173; H 0.381 2.867 -0.552"}], "notes_on_the_results": {"doubts": ["[VO₂(OH)₂]⁻: CCSD's T1 diagnostic is large, at 0.032, so CCSD(T) is less sure than usual.", "[VO₂Cl(OH)]⁻: CCSD's T1 diagnostic is large, at 0.032, so CCSD(T) is less sure than usual."]}, "run_times": ["a search by a learned potential (OrbMol-v2, with a cheap continuum), with single points by B3LYP-D4 in C-PCM water in PySCF, 3 runs (3 to 13 atoms): 18 to 85 s each on 8 vCPUs (AMD EPYC).", "relaxation of the likeliest forms by B3LYP-D4 in C-PCM water, in PySCF, 12 runs (3 to 10 atoms): 17 to 174 s each on 4 vCPUs (AMD EPYC, Intel Xeon).", "a search by a learned potential (OrbMol-v2, with a cheap continuum), with single points and forces by B3LYP-D4 in C-PCM water in PySCF, 2 runs (15 to 16 atoms): 152 to 170 s each on 8 vCPUs (AMD EPYC).", "a search by a learned potential (OrbMol-v2, with a cheap continuum and a closed-shell stand-in for the centre), with single points by B3LYP-D4 in C-PCM water in PySCF, 2 runs (12 to 13 atoms): 62 to 74 s each on 8 vCPUs (AMD EPYC).", "a search by a learned potential (OrbMol-v2, with a cheap continuum and a closed-shell stand-in for the centre), with single points and forces by B3LYP-D4 in C-PCM water in PySCF, 2 runs (15 to 16 atoms): 145 to 234 s each on 8 vCPUs (Intel Xeon).", "vibrations by B3LYP-D4 in C-PCM water, in PySCF, 5 runs (3 to 7 atoms): 5 to 95 s each on 4 vCPUs (AMD EPYC).", "def2-TZVPD single points in PySCF, in four functionals in SMD water, and in ωB97M-V also in C-PCM and a vacuum, 8 runs (1 to 7 atoms): 9 to 162 s each on 4 vCPUs (AMD EPYC, Intel Xeon).", "a search for forms with more bound waters by a learned potential (OrbMol-v2, with a cheap continuum), with single points by B3LYP-D4 in C-PCM water in PySCF, 4 runs (12 to 13 atoms): 36 to 84 s each on 8 vCPUs (AMD EPYC, Intel Xeon).", "a search of outer waters by a learned potential (OrbMol-v2, with a cheap continuum), 10 runs (37 to 43 atoms): 366 to 886 s each on 32 vCPUs (AMD EPYC, Intel Xeon).", "relaxation with outer waters by B3LYP-D4 in C-PCM water, in PySCF, 16 runs (37 to 43 atoms): 214 to 1,073 s each on 16 vCPUs (AMD EPYC, Intel Xeon).", "a search of outer waters by a learned potential (OrbMol-v2, with a cheap continuum), with a closed-shell stand-in for the centre, 6 runs (42 to 43 atoms): 420 to 774 s each on 32 vCPUs (AMD EPYC, Intel Xeon).", "vibrations with outer waters by B3LYP-D4 in C-PCM water, in PySCF, 10 runs (37 to 43 atoms): 642 to 2,607 s each on 32 vCPUs (AMD EPYC, Intel Xeon).", "def2-TZVPD single points in PySCF, in three functionals in SMD water, 6 runs (42 to 43 atoms): 637 to 841 s each on 16 vCPUs (AMD EPYC, Intel Xeon).", "single point by B3LYP-D4 in C-PCM water, in PySCF (1 atoms): 11 s on 4 vCPUs (AMD EPYC).", "def2-TZVPD single points in PySCF, in three functionals in SMD water, 4 runs (37 atoms): 501 to 639 s each on 8 vCPUs (AMD EPYC, Intel Xeon).", "a search by a learned potential (OrbMol-v2, with a cheap continuum), with single points by B3LYP-D4 in C-PCM water in PySCF, 2 runs (12 to 13 atoms): 52 to 107 s each on 16 vCPUs (AMD EPYC, Intel Xeon).", "a search by a learned potential (OrbMol-v2, with a cheap continuum), with single points and forces by B3LYP-D4 in C-PCM water in PySCF, 2 runs (15 to 16 atoms): 102 to 146 s each on 16 vCPUs (AMD EPYC, Intel Xeon).", "a search by a learned potential (OrbMol-v2, with a cheap continuum and a closed-shell stand-in for the centre), with single points by B3LYP-D4 in C-PCM water in PySCF, 2 runs (12 to 13 atoms): 63 to 77 s each on 16 vCPUs (AMD EPYC, Intel Xeon).", "a search by a learned potential (OrbMol-v2, with a cheap continuum and a closed-shell stand-in for the centre), with single points and forces by B3LYP-D4 in C-PCM water in PySCF, 2 runs (15 to 16 atoms): 189 to 197 s each on 16 vCPUs (AMD EPYC)."]}